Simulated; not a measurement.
{"formula": "Fr5AgO2Te", "space_group": "P4/mmm", "property": "refractive index and optical absorption", "method": {"name": "r²SCAN+rVV10 by independent particles, moved to HSE06's gap, without excitons, local fields, phonons or spin–orbit coupling", "program": "dft", "known_error": "In our tests on 54 crystals with direct gaps over 1.2 eV, it missed the refractive index measured below the gap by 3% on average, while Abbe numbers were about a quarter too high, and absorption near the edge was often only half the measured."}, "notes": ["The onsets share the error of HSE06's gap. In our tests on 80 compounds of Cu or Ag, HSE06 missed the measured gap by 0.35 eV on average, and was usually too narrow.", "The remaining notes are on the crystal's structure and ground state.", "Nearly all the compounds of Fr from which the hull is built are copies of like elements' compounds, so a missing competing phase is likelier than usual.", "r²SCAN+rVV10 puts Cu's and Ag's filled d levels too high, so such a compound's gap is typically 0.6 to 1.1 eV too narrow, and can close."], "caution": "Some of these results are doubtful; see the notes after them.", "values": {"refractive_index_at_long_wavelengths": 1.97, "electronic_permittivity": 3.88, "refractive_index_at_589_nm": 2.08, "refractive_index_at_589_nm_by_polarisation": {"across c": 2.06, "along c": 2.14}, "birefringence_at_long_wavelengths": 0.062, "birefringence_at_589_nm": 0.086, "abbe_number": null, "onset_of_direct_absorption_at_1_per_μm_eV": 2.81, "onset_above_band_gap_eV": 1.05, "onset_of_direct_absorption_at_10_per_μm_eV": 3.27, "direct_absorption_at_589_nm_per_μm": 0.016, "efficiency_of_an_ideal_solar_cell_0.5_μm_thick_by_direct_absorption_percent": 5.0}, "structure": {"cell": {"a": 6.039, "c": 9.945}, "sites": [["Fr", "1a", 0, 0, 0], ["Fr", "4i", 0, 0.5, 0.2688], ["Ag", "1b", 0, 0, 0.5], ["O", "2g", 0, 0, 0.298], ["Te", "1c", 0.5, 0.5, 0]], "relaxed_in": "r²SCAN+rVV10", "starting_structure": "a guess, made by putting other elements into another crystal's structure, with its cell estimated from like compounds, by learned potentials and a fit to DFT's volumes"}, "ground_state": {"method": "r²SCAN+rVV10", "program": "dft", "energy_above_hull_meV_per_atom": 27, "magnetic_order": "none"}, "notes_on_the_results": {"notes": ["Every transition is moved up by 0.91 eV, which makes the least direct gap 1.79 eV, as in HSE06. The band gap in HSE06 is 1.76 eV, and without phonons nothing is absorbed between the two.", "The transition across r²SCAN+rVV10's least direct gap, at Γ, is forbidden or nearly so: its Kane energy 2|p|²/m is under 0.01 eV. The first transition at that point whose mean Kane energy is 1 eV or more lies 1.02 eV higher.", "Direct absorption that is under 1 per μm, but can still matter in a thick piece, begins at the least direct gap of 1.79 eV.", "The polarisations' onsets lie close together: their spread, from where one reaches 1 per μm to where all do, is 0.04 eV.", "Up to 9 eV, the mean ε₂, smoothed by 0.1 eV, has peaks of 2.9 at 3.5 eV and 4.5 at 5.4 eV.", "Light of 589 nm lies above the direct gap, so the index there is the real part of a complex one, which we haven't tested and which can change fast with the wavelength. The mean index rises by 0.1233 from 656 to 486 nm, for an Abbe number of 8.8, which doesn't count, since the crystal absorbs at or near those wavelengths.", "Sunlight (AM1.5G) offers 20.6 mA/cm² above the band gap of 1.76 eV, of which a film 500 nm thick on a mirror, with no reflection at its front, absorbs 3.8. With only the radiative loss of a perfect absorber with that gap, a film's efficiency would be 5.0%. That is as uncertain as the absorption near the edge.", "The shift exceeds the gap that it corrects, so the strength of the absorption near the edge is uncertain. If p, d or f levels of Te form a band edge, spin–orbit coupling mixes them, which can brighten a weak or forbidden transition, though not one that parity forbids."]}, "run_times": {"this_property": ["HSE06 single point with band energies (9 atoms, 75 k-points, bands at 3 k-points): 43 s on 32 vCPUs (Intel Xeon).", "r²SCAN+rVV10 single point with independent-particle optics, 2 runs (9 atoms, 96 k-points): 64 s (1 k-point for the optics, 17 empty bands) and 11 min (61 empty bands, k·p interpolation between the k-points) on 4 vCPUs (Intel Xeon).", "Together these used 70 vCPU-minutes."]}}